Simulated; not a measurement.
{"material": "amorphous Zr₇₉Sr₁₃Sc₈ oxide", "family": "amorphous high-κ oxides", "design": {"base": "Zr", "second": "Sc", "second_percent": 8, "third": "Sr", "third_percent": 13, "fourth": null, "fourth_percent": 0, "nitrogen": 0}, "nominal_atomic_percent": {"O": 64.66, "Sc": 2.83, "Sr": 4.59, "Zr": 27.92}, "method": "One cell of this glass, which learned potentials quenched from the melt and DFT then relaxed. One cell's values scatter about the glass's. Springs kept the hot anions from pairing. So fast a quench leaves more disorder than a real glass has, and the composition may really crystallise or unmix. VASP then calculated the cells in r²SCAN+rVV10 at one k-point, without spin. A cell counts as relaxed if no force is over 0.15 eV/Å. A learned potential proposes how the ions follow a strain or a field, and directions in which it slides are pinned. That can leave one cell's modulus a fifth too high. The moduli are Voigt's averages, an upper bound. Neighbours are counted within 1.32 times the cation's usual distance to its three nearest anions, and their means are over the cations. The mean bond length averages each kind of bond's median. The formation energy is from the elements' crystals and molecules, whose runs had their own cutoff and k-meshes, with no correction. The electrons' responses are plain r²SCAN's. The spectrum is of independent electrons on a finer mesh, with the empty bands raised by HSE06's shift. Tauc's line is fitted where α is 30,000 to 200,000 per cm, and no gap is given where it ends well below the cells' lowest transitions. The index is at 633 nm, from ε∞ in a finite field, with that spectrum's dispersion.", "check_against_measurements": {"summary": "Against measurements on dense films and bulk glasses of oxides and oxynitrides, this method's mean error, and its root-mean-square error in a change, were: density 1% low and 5% (45 cases); Young's modulus 18% low and 21% (29 cases); index 1% high and 3% (34 cases); dielectric constant κ 3% low and 37% (76 cases); Tauc gap 13% low and 23% (31 cases, and 1 with no value). Over amorphous materials of all sorts, they were 1% high and 2% for 50 bond lengths, and 1% high and 13% for 53 coordination numbers. No formation energy or thermal conductivity was compared.", "properties": {"density": {"bar": "met", "least_change_taken_as_resolved": "12%"}, "Young's modulus": {"bar": "missed, with an error in a change of 21% (23% among films), against a bar of 11% and 64% for predicting no change", "least_change_taken_as_resolved": "26%"}, "refractive index": {"bar": "missed, with an error in a change of 4.1% among films, against a bar of 3.5% and 19% for predicting no change", "least_change_taken_as_resolved": "7%"}, "dielectric constant κ": {"bar": "missed, with an error in a change of 37% (45% among films), against a bar of 15% and 90% for predicting no change", "least_change_taken_as_resolved": "57%"}, "Tauc gap": {"bar": "missed, with an error in a change of 23%, against a bar of 9% and 39% for predicting no change", "least_change_taken_as_resolved": "26%"}, "mean bond length": {"bar": "missed, with an error in a change of 2.7% among films, against a bar of 2% and 22% for predicting no change", "least_change_taken_as_resolved": "4%"}, "mean coordination number": {"bar": "missed, with an error in a change of 13% (15% among films), against a bar of 10% and 69% for predicting no change", "least_change_taken_as_resolved": "17%"}}}, "known_limit": "In the comparison with measurements, five of nine films with much La or Zr had a calculated κ of 1.6 to 1.8 times the measured one, though two of LaLuO₃ had a third too little. So a rise in κ that comes from adding either may not be real.", "atoms_in_the_cell": {"O": 66, "Sc": 4, "Sr": 4, "Zr": 28}, "density_g_per_cm3": 5.215, "youngs_modulus_gpa": 120.371, "mean_coordination": 6.417, "mean_bond_length_angstrom": 2.197, "formation_energy_ev_per_atom": -3.654, "static_dielectric_constant": 24.951, "refractive_index": 2.131, "tauc_gap_ev": 5.163, "bulk_modulus_gpa": 102.259, "shear_modulus_gpa": 46.161, "electronic_dielectric_constant": 4.387, "hse06_gap_between_levels_at_gamma_ev": 4.994, "failures": [], "structure_from_the_learned_potential": {"cubic_cell_side_angstrom": 10.949, "positions_angstrom": {"O": [[8.195, 4.49, 5.536], [10.675, 10.454, 1.511], [9.555, 10.715, 7.614], [9.488, 8.506, 9.113], [10.089, 8.702, 3.507], [0.358, 9.729, 5.43], [3.093, 0.455, 1.345], [10.644, 7.692, 0.88], [8.25, 3.04, 0.329], [5.615, 0.381, 4.404], [10.222, 2.405, 8.768], [0.208, 1.672, 6.227], [8.086, 8.424, 0.599], [4.397, 0.106, 7.198], [3.06, 6.382, 6.648], [4.371, 4.196, 1.603], [6.487, 1.558, 9.896], [8.646, 9.359, 5.734], [6.119, 4.879, 10.506], [2.756, 0.363, 4.76], [5.346, 6.895, 0.917], [8.942, 2.795, 3.416], [5.819, 2.87, 4.942], [10.017, 4.798, 7.88], [6.331, 1.286, 1.826], [4.817, 9.43, 1.585], [0.866, 6.949, 4.564], [4.291, 2.509, 10.717], [10.401, 5.412, 2.429], [0.553, 7.611, 7.179], [6.726, 3.764, 2.641], [3.951, 5.556, 8.899], [8.211, 0.203, 4.058], [7.885, 6.007, 1.697], [3.196, 7.501, 10.47], [3.186, 8.767, 7.813], [1.871, 4.308, 8.004], [4.801, 8.938, 4.175], [5.882, 6.085, 3.992], [2.285, 4.409, 10.875], [9.036, 0.132, 10.311], [1.288, 9.727, 10.092], [5.817, 5.217, 6.683], [0.29, 3.994, 5.06], [7.81, 3.18, 8.348], [4.984, 2.686, 7.459], [1.412, 3.22, 2.776], [1.291, 1.969, 0.224], [8.768, 7.102, 6.888], [8.46, 1.851, 6.299], [6.555, 8.132, 9.16], [6.924, 10.627, 8.083], [0.816, 6.54, 9.661], [3.222, 4.958, 4.443], [2.133, 6.038, 1.965], [6.379, 8.341, 6.41], [8.726, 6.028, 9.844], [2.519, 1.638, 8.759], [3.842, 2.195, 3.277], [0.058, 0.889, 3.795], [10.716, 4.161, 10.766], [7.253, 8.588, 3.129], [2.438, 9.317, 2.878], [2.898, 2.813, 5.909], [8.735, 6.633, 4.26], [4.478, 10.34, 9.813]], "Sc": [[3.127, 9.532, 0.152], [5.083, 9.318, 8.113], [6.771, 3.451, 6.699], [6.813, 9.697, 4.747]], "Sr": [[2.759, 8.329, 5.341], [6.691, 10.395, 0.233], [1.375, 10.662, 7.757], [10.203, 1.916, 1.458]], "Zr": [[8.527, 4.74, 3.26], [7.044, 6.436, 5.724], [4.002, 10.743, 3.008], [5.526, 7.779, 2.713], [8.38, 1.131, 8.683], [3.559, 4.54, 7.009], [8.988, 4.048, 9.744], [10.386, 9.505, 10.728], [4.524, 1.36, 9.036], [2.482, 7.032, 8.502], [10.202, 6.714, 8.426], [1.217, 3.063, 9.47], [4.348, 1.428, 5.724], [0.666, 5.818, 0.646], [4.806, 4.162, 3.549], [6.218, 3.014, 0.525], [9.677, 0.27, 5.52], [7.105, 1.815, 3.568], [0.624, 9.994, 3.211], [7.061, 6.828, 10.674], [10.245, 7.858, 5.406], [9.027, 7.597, 2.195], [8.107, 9.039, 7.732], [2.847, 2.54, 1.306], [1.334, 5.27, 3.662], [9.935, 3.366, 6.506], [4.033, 5.574, 10.902], [1.466, 2.193, 4.576]]}}, "structure_relaxed_by_dft": {"cubic_cell_side_angstrom": 10.965, "positions_angstrom": {"O": [[8.201, 4.508, 5.564], [10.683, 10.467, 1.525], [9.553, 10.724, 7.625], [9.5, 8.526, 9.135], [10.13, 8.697, 3.51], [0.363, 9.745, 5.438], [3.091, 0.459, 1.344], [10.639, 7.688, 0.884], [8.27, 3.027, 0.317], [5.622, 0.383, 4.397], [10.244, 2.407, 8.787], [0.184, 1.67, 6.264], [8.092, 8.447, 0.613], [4.438, 0.106, 7.181], [3.05, 6.41, 6.656], [4.378, 4.231, 1.595], [6.494, 1.571, 9.882], [8.655, 9.367, 5.734], [6.14, 4.886, 10.523], [2.754, 0.412, 4.732], [5.368, 6.915, 0.913], [8.945, 2.797, 3.435], [5.844, 2.878, 4.955], [10.061, 4.806, 7.911], [6.395, 1.264, 1.788], [4.821, 9.447, 1.577], [0.871, 6.946, 4.594], [4.31, 2.501, 10.734], [10.432, 5.381, 2.451], [0.553, 7.636, 7.201], [6.739, 3.76, 2.627], [3.954, 5.568, 8.899], [8.205, 0.194, 4.068], [7.93, 5.998, 1.678], [3.201, 7.51, 10.491], [3.181, 8.791, 7.829], [1.885, 4.31, 8.006], [4.802, 8.96, 4.177], [5.915, 6.093, 3.982], [2.298, 4.418, 10.887], [9.048, 0.134, 10.335], [1.278, 9.724, 10.124], [5.812, 5.23, 6.677], [0.265, 3.994, 5.084], [7.846, 3.201, 8.344], [4.976, 2.696, 7.458], [1.46, 3.197, 2.824], [1.3, 1.985, 0.23], [8.78, 7.109, 6.904], [8.456, 1.849, 6.314], [6.578, 8.158, 9.178], [6.932, 10.639, 8.12], [0.818, 6.545, 9.677], [3.248, 4.984, 4.456], [2.122, 6.039, 1.988], [6.384, 8.355, 6.419], [8.734, 6.037, 9.847], [2.514, 1.626, 8.77], [3.97, 2.201, 3.222], [0.022, 0.888, 3.815], [10.737, 4.169, 10.786], [7.255, 8.582, 3.151], [2.44, 9.34, 2.882], [2.907, 2.837, 5.883], [8.759, 6.645, 4.265], [4.477, 10.363, 9.817]], "Sc": [[3.134, 9.545, 0.153], [5.09, 9.332, 8.111], [6.769, 3.462, 6.718], [6.81, 9.705, 4.756]], "Sr": [[2.762, 8.355, 5.365], [6.679, 10.397, 0.19], [1.324, 10.659, 7.798], [10.223, 1.921, 1.469]], "Zr": [[8.547, 4.746, 3.265], [7.06, 6.443, 5.727], [4.01, 10.769, 3.0], [5.517, 7.789, 2.719], [8.387, 1.134, 8.714], [3.569, 4.567, 6.989], [9.007, 4.057, 9.763], [10.387, 9.511, 10.767], [4.519, 1.364, 9.033], [2.478, 7.043, 8.517], [10.214, 6.732, 8.445], [1.223, 3.079, 9.481], [4.358, 1.445, 5.713], [0.663, 5.827, 0.661], [4.825, 4.162, 3.543], [6.236, 3.013, 0.519], [9.664, 0.27, 5.53], [7.102, 1.811, 3.551], [0.627, 10.014, 3.23], [7.083, 6.843, 10.694], [10.265, 7.87, 5.42], [9.025, 7.612, 2.218], [8.116, 9.056, 7.751], [2.866, 2.552, 1.307], [1.342, 5.262, 3.693], [9.924, 3.375, 6.543], [4.051, 5.585, 10.903], [1.407, 2.185, 4.638]]}}, "run_times": ["melt and quench on the learned potential PET-MAD-S 1.6 (with VASP's single points, to correct its pressure), 6 runs (99 to 102 atoms): 7,172 to 13,243 s each on 4 vCPUs (AMD EPYC).", "r²SCAN+rVV10 relaxation in VASP, 6 runs (99 to 102 atoms): 443 to 1,655 s each on 16 vCPUs (AMD EPYC, Intel Xeon).", "r²SCAN response to a field in VASP, 4 runs (99 to 102 atoms): 2,464 to 3,485 s each on 16 vCPUs (AMD EPYC).", "r²SCAN+rVV10 force constants in VASP, 4 runs (99 to 102 atoms): 603 to 1,077 s each on 16 vCPUs (AMD EPYC, Intel Xeon).", "r²SCAN+rVV10 elastic constants in VASP, 6 runs (99 to 102 atoms): 804 to 2,061 s each on 16 vCPUs (AMD EPYC, Intel Xeon).", "HSE06 levels in VASP, 4 runs (99 to 102 atoms): 260 to 589 s each on 16 vCPUs (AMD EPYC, Intel Xeon).", "r²SCAN optical spectrum in VASP, 4 runs (99 to 102 atoms): 1,058 to 1,668 s each on 16 vCPUs (AMD EPYC)."]}